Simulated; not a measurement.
{"formula": "Fe3O2(BO3)", "space_group": "P2/m", "property": "refractive index and optical absorption", "method": {"name": "r²SCAN+U by independent particles, moved to HSE06's gap, without excitons, local fields, phonons or spin–orbit coupling", "program": "dft", "known_error": "We have no test on magnets, and in our tests on 54 other crystals with direct gaps over 1.2 eV, it missed the refractive index measured below the gap by 3% on average."}, "notes": ["Those differ slightly, which adds to the error of any difference between the runs, and can by itself fail a check.", "In a magnet one shift for all transitions is crude, and those within an ion's own shell, which colour many such crystals, are missing. Its magnetic order, with its orbitals, has less symmetry than the given structure, and so adds to any difference between polarisations. Domains, or warmth, would average that part out.", "The onsets share the error of HSE06's gap. In our tests on 44 magnetic insulators of 3d metals, HSE06 missed the measured gap, mostly an edge of absorption, by 0.7 eV on average, and was usually too wide.", "The remaining notes are on the crystal's structure and ground state.", "In our tests on oxides, the gap in r²SCAN with a U missed measured ones by 0.5 eV on average, and was about as often too wide as too narrow.", "r²SCAN+U can choose the wrong magnetic order, or give one to a crystal that really has none."], "caution": "Some of these results are doubtful; see the notes after them.", "structure": {"cell": {"a": 5.499, "b": 3.083, "c": 10.66, "beta": 93.3}, "sites": [["Fe", "1a", 0, 0, 0], ["Fe", "1c", 0, 0, 0.5], ["Fe", "1d", 0.5, 0, 0], ["Fe", "1h", 0.5, 0.5, 0.5], ["Fe", "2n", 0.2214, 0.5, 0.772], ["B", "2m", 0.2829, 0, 0.2573], ["O", "2m", 0.0591, 0, 0.1923], ["O", "2m", 0.2944, 0, 0.3872], ["O", "2m", 0.505, 0, 0.8048], ["O", "2n", 0.1807, 0.5, 0.5883], ["O", "2n", 0.2368, 0.5, 0.9687]], "relaxed_in": "r²SCAN+U (U = 2.5 eV on Fe)", "starting_structure": "a calculated one from the Materials Project"}, "values": {"refractive_index_at_long_wavelengths": 2.28, "electronic_permittivity": 5.18, "refractive_index_at_589_nm": 1.98, "refractive_index_at_589_nm_by_polarisation": {"along a": 1.57, "perpendicular to the ab plane": 2.15, "along b": 2.17}, "birefringence_at_long_wavelengths": 0.565, "birefringence_at_589_nm": 0.597, "abbe_number": null, "onset_of_direct_absorption_at_1_per_μm_eV": 1.07, "onset_above_band_gap_eV": 0.04, "onset_of_direct_absorption_at_10_per_μm_eV": 1.17, "direct_absorption_at_589_nm_per_μm": 1.2, "efficiency_of_an_ideal_solar_cell_0.5_μm_thick_by_direct_absorption_percent": 27.7}, "ground_state": {"method": "r²SCAN+U", "program": "dft", "energy_above_hull_meV_per_atom": 0, "magnetic_order": "antiferromagnetic", "kind_of_order_is_decided_in_this_method": false}, "notes_on_the_results": {"notes": ["Every transition is moved up by 0.36 eV, which makes the least direct gap 1.07 eV, as in HSE06. The band gap in HSE06 is 1.03 eV, and without phonons nothing is absorbed between the two.", "The transition across r²SCAN+U's least direct gap is weak: its Kane energy 2|p|²/m is 0.05 eV, as a mean over polarisations. That is summed over the 2 transitions within about 0.03 eV of the lowest. No transition at that point up to 3.0 eV higher has a mean Kane energy of 1 eV. But absorption is strong just above that gap, so the transition across the least direct gap doesn't describe the edge.", "Some polarisation reaches 1 per μm at 1.07 eV, and at 2.01 eV all of them do, a spread of 0.94 eV. The first polarisation lies perpendicular to the bc plane and the last perpendicular to the ab plane, 82° apart.", "Up to 8 eV, the mean ε₂, smoothed, has 5 peaks, of which the lowest in energy and the most prominent are 4.4 at 1.2 eV, 2.7 at 4.5 eV, 2.9 at 5.5 eV and 3.2 at 7.4 eV.", "Light of 589 nm lies above the direct gap, so the index there is the real part of a complex one, which we haven't tested and which can change fast with the wavelength. The mean index rises by 0.2324 from 656 to 486 nm, for an Abbe number of 4.2, which doesn't count, since the crystal absorbs at or near those wavelengths.", "Sunlight (AM1.5G) offers 46.4 mA/cm² above the band gap of 1.03 eV, of which a film 500 nm thick on a mirror, with no reflection at its front, absorbs 40.7. With only the radiative loss of a perfect absorber with that gap, a film's efficiency would be 27.7%.", "The remaining notes are on the crystal's structure and ground state.", "The lowest calculated mixture of competing phases rests on the fitted energy of Fe, with which that metal's compounds are usually off by 0.1 eV for each of its atoms, and seldom by over 0.3. Alloys and other metal-rich compounds of Fe are left out in r²SCAN+U, and one of them might lower the mixture.", "The magnetic order is undecided, since the lowest states are too close to rank with confidence.", "In its magnetic order, a distortion shifts atoms by up to 0.03 Å, which is averaged out in the structure that is given."]}, "run_times": {"this_property": ["HSE06 single point with band energies (36 atoms, 24 k-points, bands at 4 k-points, spin-polarised): 2.0 min on 16 vCPUs (AMD EPYC).", "PBEsol+U single point, 2 runs (36 atoms, 8 k-points, spin-polarised): 15 s each on 4 vCPUs (AMD EPYC).", "PBEsol+U search for the lowest filling of the orbitals (36 atoms, 8 k-points, spin-polarised, light settings): 4.6 min on 4 vCPUs (AMD EPYC).", "HSE06 single point with band energies (36 atoms, 24 k-points, bands at 4 k-points, spin-polarised): 18 min on 16 vCPUs (AMD EPYC).", "r²SCAN+U single point with independent-particle optics, 2 runs (36 atoms, 108 k-points, spin-polarised): 4.2 min (1 k-point for the optics, 104 empty bands) and 86 min (148 empty bands) on 16 vCPUs (AMD EPYC).", "Together these used 30 vCPU-hours."]}}